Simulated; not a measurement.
{"formula": "K3NpCl7", "space_group": "Cm", "property": "Mössbauer parameters", "of": {"nucleus": "237Np"}, "method": {"name": "r²SCAN", "program": "dft", "known_error": "In our tests its isomer shifts missed 6 measured ones by 6 mm/s on average, of a range of 92."}, "notes": ["The parameters are for atoms at rest. They are calculated with harder PAW data than usual. Velocities are for the γ ray of 59.54 keV. They are calculated without the U, on the structure and in the magnetic order that r²SCAN+U gave. The coupling is eQVzz, for the ground level's tabulated quadrupole moment Q of +3886 mb (Stone, IAEA, INDC(NDS)-0833, 2021).", "The isomer shift is against NpAl₂, from the density at the nucleus by a straight line that is fitted to the measured shifts of 6 sites. So few sites, of which only one is in a metal, make the known error itself unsure. The one of Np(VI) was missed by 16 mm/s when it was left out of the fit. We haven't compared this nucleus's calculated couplings with measured ones.", "Spin–orbit coupling is left out, which can move the gradients at and beside Np. In our tests it moved some heavy elements' by next to nothing, and Bi's in Bi₂Se₃ by over half.", "The gradients are those of the magnetic state, whose order, uneven filling of the orbitals or slight distortion can give a site a gradient or an asymmetry that the structure's symmetry forbids.", "The remaining notes are on the crystal's structure and ground state.", "The ground state's moments on neptunium are the spins alone, without the orbital moments that spin–orbit coupling brings. The real moments on neptunium, and their order, may be quite different, or they may vanish.", "r²SCAN+U can choose the wrong magnetic order, or give one to a crystal that really has none."], "caution": "The crystal's structure or ground state is in some doubt; see the notes after the results.", "structure": {"cell": {"a": 10.506, "b": 9.816, "c": 8.304, "beta": 123.74}, "sites": [["K", "2a", 0, 0, 0], ["K", "4b", 0.0083, 0.2688, 0.5226], ["Np", "2a", 0.4515, 0, 0.9815], ["Cl", "2a", 0.127, 0, 0.7433], ["Cl", "2a", 0.3516, 0, 0.2217], ["Cl", "2a", 0.6461, 0, 0.8682], ["Cl", "4b", 0.1355, 0.3135, 0.2407], ["Cl", "4b", 0.362, 0.227, 0.7617]], "relaxed_in": "r²SCAN+U (U = 1 eV on Np)", "starting_structure": "a calculated one from the Alexandria database"}, "values": {"sites": {"Np": {"isomer_shift_mm_per_s": -2, "quadrupole_coupling_mm_per_s": null}}}, "ground_state": {"method": "r²SCAN+U", "program": "dft", "energy_above_hull_meV_per_atom": 29, "magnetic_order": "ferromagnetic", "kind_of_order_is_decided_in_this_method": false}, "notes_on_the_results": {"notes": ["At Np the calculation gives a quadrupole coupling eQVzz of +7.30 mm/s, from Vzz = +3.73 towards a neighbouring Cl and η = 0.61, with Vzz in 10²¹ V/m².", "No quadrupole coupling is given as a value, since the f shell may be partly filled, and this calculation can't be relied on for which of its orbitals are filled.", "No hyperfine field is given, since at Np it usually comes mostly from the 5f electrons' orbital moment, which needs spin–orbit coupling.", "The remaining notes are on the crystal's structure and ground state.", "The magnetic order is undecided, since the lowest states are too close to rank with confidence. The spins lie 7.2 Å or more apart and hardly couple, so they would be paramagnetic at all but the lowest temperatures.", "The electrons with a U may settle in several states, and this is the lowest that a search found in this cell."]}, "run_times": {"this_property": ["r²SCAN single point (11 atoms, 32 k-points, spin-polarised): 75 s on 4 vCPUs (Intel Xeon).", "r²SCAN single point (11 atoms, 120 k-points, spin-polarised): 41 s on 16 vCPUs (Intel Xeon).", "r²SCAN single point with electric field gradients (11 atoms, 120 k-points, spin-polarised, 800 eV cutoff): 2.5 min on 16 vCPUs (Intel Xeon).", "Together these used 55 vCPU-minutes."]}}